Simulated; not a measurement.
{"series": "Ni(CH2CHCH2)* → Ni(CH2CHCH)* + H* on NiAl(110)", "what_changes": "the layer that covers the face", "about": "These values are gathered from the members' own records, and the series may have further members that aren't given here. A pair of members is compared in the methods that have both. The methods disagree on it if two put it in opposite orders, each by more than any stated margin, and it's otherwise too close to tell if one is within that margin. Signs are counted likewise. A percentage is null where the mean size is within the margin. Agreement between methods doesn't show that they're right.", "quantities": [{"quantity": "the top above the reactants, in eV", "methods_and_checks": ["Plane-wave PAW DFT. rev-vdW-DF2 made the structures and vibrations, from starts that learned potentials proposed, and r²SCAN+rVV10, optB88-vdW and RPBE are single points on those structures. optB88-vdW is close kin to rev-vdW-DF2, so their agreement shows little. RPBE has no dispersion, so it binds large fragments too weakly, to the slab and to each other. A star marks what is adsorbed. Energies are electronic, with no zero-point energy unless they say so. PET-MAD ran with D3 dispersion. A covered cell keeps its whole layer, and no barrier to getting through that is counted. Against 15 barriers of small molecules on Ru, Rh, Ir and NiAl, derived from measurements (three are those of functionals that match molecular beams, one of them RPBE), the mean absolute error was 0.41 eV (46% of the mean size) in rev-vdW-DF2, 0.50 (55%) in r²SCAN+rVV10, 0.35 (39%) in optB88-vdW and 0.16 (18%) in RPBE. On average rev-vdW-DF2 put the 7 from the gas 0.56 eV (77%) too low, the 5 splittings on the surface 0.29 eV (31%) too low and the 3 recombinations 0.28 eV (22%) too high. In rev-vdW-DF2, 29 differences between them of over 0.2 eV (0.87 on average) were 58% off, and 86% had the right sign. So rev-vdW-DF2 missed our pass mark (0.2 eV and 25%, with differences under 50% off and 85% right in sign). RPBE met it. Trends between faces are barely tested. No measured case had a halogen, a precursor or a large ligand, or was on Mo or a silicide. That check is of clean faces. Among spectators only two values were checked, water's binding among O on Ru and CO's barrier to burning among O on Rh (with 0.44 of a layer, against the measured 0.5), and the mean absolute error was 0.18 eV (20% of the mean size) in rev-vdW-DF2, 0.33 (37%) in r²SCAN+rVV10, 0.18 (21%) in optB88-vdW and 0.27 (30%) in RPBE. These are too few for a pass."], "members": [{"member": "none", "rev-vdW-DF2": 1.24, "r²SCAN+rVV10": 1.19, "optB88-vdW": 1.39, "RPBE": 1.52}, {"member": "Al(CH3)*, 6 in the cell, or 6.4 a nm²", "note": "Its own record lists doubts. ", "rev-vdW-DF2": 1.15, "r²SCAN+rVV10": 1.18, "optB88-vdW": 1.27, "RPBE": 1.2}, {"member": "Al*, 12 in the cell, or 12.8 a nm²", "note": "Its own record lists doubts.", "rev-vdW-DF2": 1.87, "r²SCAN+rVV10": 1.88, "optB88-vdW": 1.98, "RPBE": 2.27}], "agreement": {"margin": 0.05, "all methods but RPBE": {"on_each_member's_sign": {"agree": 3, "disagree": 0}, "on_each_pair's_order": {"agree": 2, "disagree": 0, "too_close_to_tell": 1}}, "all methods": {"on_each_member's_sign": {"agree": 3, "disagree": 0}, "on_each_pair's_order": {"agree": 2, "disagree": 0, "too_close_to_tell": 1}}, "r²SCAN+rVV10 against rev-vdW-DF2": {"on_each_member's_sign": {"agree": 3, "disagree": 0}, "on_each_pair's_order": {"agree": 2, "disagree": 0, "too_close_to_tell": 1}, "mean_difference": -0.00333, "mean_absolute_difference_as_percent_of_the_mean_size": 2.1, "mean_absolute_difference_in_changes_between_members_as_percent_of_their_mean_size": 11.1}, "optB88-vdW against rev-vdW-DF2": {"on_each_member's_sign": {"agree": 3, "disagree": 0}, "on_each_pair's_order": {"agree": 3, "disagree": 0}, "mean_difference": 0.127, "mean_absolute_difference_as_percent_of_the_mean_size": 8.9, "mean_absolute_difference_in_changes_between_members_as_percent_of_their_mean_size": 5.6}, "RPBE against rev-vdW-DF2": {"on_each_member's_sign": {"agree": 3, "disagree": 0}, "on_each_pair's_order": {"agree": 3, "disagree": 0}, "mean_difference": 0.243, "mean_absolute_difference_as_percent_of_the_mean_size": 17.1, "mean_absolute_difference_in_changes_between_members_as_percent_of_their_mean_size": 48.6}}}]}